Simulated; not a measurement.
{"film": "amorphous In–Ga–Zn oxide (In:Ga:Zn = 3:2:1)", "atoms_in_a_cell": {"In": 36, "Ga": 24, "Zn": 12, "O": 102}, "method": "Plane-wave PAW calculations in our DFT code, on periodic amorphous cells of about 72 metal atoms, which a learned potential quenched and r²SCAN relaxed. The other methods are single points there, and the nuclei are at rest. DD-PBE0 has 1/ε∞ of exact exchange, and HISS is a double range-separated hybrid. DD-RSH-CAM has Thomas and Fermi's range here, counting the d shells, which isn't fitted to ε(q) as the published method's is. In the gaps that share is 0.267 and that range 1.28 Å⁻¹, while for ε∞ DD-PBE0's share is 1.11 over r²SCAN's ε∞ of the cell. The structures are from the one k-point (¼, ¼, ¼), and the levels and masses from a 2×2×2 mesh that includes Γ. Permittivities are by perturbation theory, with the field on a shifted 2×2×2 mesh. The middle of the smooth cutoff is at 540 eV, or 510 in the hybrids and 570 in TASK, and the ageing's trials were at 330.", "film's_making": "The film is modelled by 8 cubic, periodic and stoichiometric cells of 174 atoms, with no surface and no hydrogen of their own. A learned potential cooled each from a melt, at 10 K/ps from 1,900 to 700 K, at no pressure. r²SCAN relaxed the cells to zero pressure, though a cube keeps a shear stress of about 1 GPa, and aged them: it put a vacancy (neutral, and +2) or a proton at each O, or a hydride beside each metal atom, relaxed, undid that and relaxed again, and kept any form that was over 0.04 eV lower with no O–O or metal–metal bond. A wider search can still find lower ones. A sputtered or ALD film isn't made so, and its structure may differ.", "definitions": "The gap is from the highest filled level to the lowest empty one. The former is a localised tail state, so it isn't a Tauc gap. An edge's zero is the electrostatic potential within 0.5 Å of the O nuclei, less the free atom's, as a mean. It depends on the PAW datasets, so only changes between films in one method mean anything. Those aren't band offsets, since the zero moves with O's neighbours, as a core level does. The mass is the mean of three at the conduction band's minimum, with no carriers. The ions' part is harmonic and at fixed strain, and one soft mode can raise it greatly, so a film's is its cells' median. A metal atom is bonded to each O within 2.65 Å for In, 2.4 for Ga and 2.5 for Zn. The number of atoms that a state is spread over is the inverse of the sum of their shares' squares. Bragg strength is the mean of the three largest |⟨exp(ik·r)⟩|², and crystal-like atoms are counted by Steinhardt's q₆, each for the more ordered of the cations and the anions. A cell that passed 0.35 or 25% was dropped.", "known_errors": "In one cell of InGaZnO₄, Γ alone gave gaps within 0.05 eV (1.1%) of this mesh's in r²SCAN, TASK, HSE06, PBE0, DD-RSH-CAM and G₀W₀, and finer meshes raised r²SCAN's ε∞ by 0.4%. G₀W₀'s gap there, at Γ, was 21% wider from HSE06 than from r²SCAN. Before any ageing, eight cells of InGaZnO₄ that were three times as large had mean gaps at Γ 11 ± 4% narrower in r²SCAN and 7 ± 2% in HSE06 than eight of this size (with standard errors). So the gap isn't converged in size, probably since a larger cell holds a deeper tail state. In r²SCAN those cells were 1.3 ± 0.8% denser, and their mean bonds 0.1 to 0.2% longer. For ten cells drawn at random across the films, r²SCAN in VASP (at 600 eV, with its own PAW datasets) gave gaps at Γ 1.2 to 2.7% narrower than our DFT code's, and pressures of 0.8 to 1.1 GPa, which our DFT code's stiffnesses turn into 0.8 to 1.2% more volume. With harder datasets, at 750 eV and Γ alone, one of them had −0.6 GPa.", "lab_check": "Against measured films, r²SCAN's densities of InGaZnO₄, In₂O₃ and Ga₂O₃ were 2.3% off and the peaks of six bond lengths 0.9% (root mean squares), within our bars of 5 and 2%. Ten measured gaps, of eight compositions from In:Ga:Zn 1:0:1 to Ga₂O₃, were compared with the nearest of ours. On average HSE06's were 21% too narrow, which misses our bar of 15%, r²SCAN's 56%, TASK's 25% and those of G₀W₀ on r²SCAN 6%, while HISS's were 8% too wide, DD-PBE0's 9% and DD-RSH-CAM's 34%. A measured gap is an extrapolated onset, which leaves out the tail states that set these. HSE06's changes with composition were off by 18% of the measured changes (0.14 eV), within our bar of 50%. With no bar set, for InGaZnO₄ and Ga₂O₃ the root of DD-PBE0's ε∞ was 3 to 5% under the refractive index at 620 to 980 nm, and that ε∞ with the ions' part was 1 and 10% over the static permittivity. The masses and edges weren't checked.", "cell": 6, "structure_in_r²SCAN": {"cube's_side_Å": 13.0886, "positions_Å": ["In 3.015 1.542 4.543", "In 5.815 7.442 10.910", "In 4.645 4.333 11.676", "In 4.227 3.831 1.756", "In 0.925 12.563 9.948", "In 13.008 7.194 10.283", "In 10.558 4.498 2.836", "In 1.284 8.550 7.273", "In 10.267 0.151 6.473", "In 5.335 0.022 9.274", "In 0.667 4.725 1.774", "In 11.139 9.712 8.980", "In 7.979 10.741 11.003", "In 10.695 12.719 9.760", "In 12.643 10.161 2.810", "In 12.591 7.322 0.532", "In 7.786 11.391 7.781", "In 5.752 4.132 4.854", "In 6.136 1.128 12.755", "In 11.749 2.443 9.986", "In 2.473 6.704 12.338", "In 7.148 11.513 1.104", "In 8.737 2.001 8.748", "In 8.947 6.213 5.332", "In 2.995 2.594 8.605", "In 0.197 1.625 7.170", "In 2.193 10.780 4.750", "In 10.262 9.568 5.691", "In 1.202 10.148 12.546", "In 0.699 7.100 4.506", "In 3.717 12.271 1.525", "In 9.863 8.165 2.726", "In 10.702 10.294 12.892", "In 7.001 9.031 5.494", "In 3.352 6.403 9.052", "In 8.281 8.223 8.629", "Ga 8.498 2.231 4.784", "Ga 8.025 5.218 12.464", "Ga 0.110 3.415 4.672", "Ga 12.862 0.232 4.170", "Ga 8.380 2.844 1.372", "Ga 6.090 6.429 7.197", "Ga 7.606 8.250 0.363", "Ga 3.210 9.939 9.863", "Ga 9.360 4.870 9.673", "Ga 11.228 4.774 12.432", "Ga 10.525 3.681 6.584", "Ga 9.960 7.450 11.357", "Ga 3.198 1.444 11.546", "Ga 2.627 4.676 5.944", "Ga 12.867 11.653 7.162", "Ga 4.888 11.671 4.933", "Ga 4.369 9.481 12.981", "Ga 1.830 1.541 1.334", "Ga 12.285 0.081 12.774", "Ga 3.996 7.206 4.844", "Ga 7.748 12.038 4.391", "Ga 7.258 5.837 2.506", "Ga 6.155 3.572 8.517", "Ga 11.490 6.832 7.362", "Zn 11.563 1.830 1.776", "Zn 6.010 1.012 6.551", "Zn 10.196 12.542 2.280", "Zn 6.027 1.288 3.059", "Zn 0.658 4.809 8.535", "Zn 4.661 6.862 1.373", "Zn 1.130 4.179 11.490", "Zn 5.002 10.314 7.492", "Zn 3.049 12.570 7.387", "Zn 9.157 0.563 12.239", "Zn 4.982 9.617 2.947", "Zn 2.118 8.382 2.197", "O 5.384 6.937 8.793", "O 8.889 0.385 4.928", "O 11.619 1.090 8.359", "O 4.048 10.205 5.815", "O 7.867 6.830 7.100", "O 7.713 2.270 2.964", "O 9.098 10.194 9.034", "O 9.860 11.709 11.414", "O 5.649 0.110 1.479", "O 1.047 10.474 6.537", "O 2.436 0.888 9.989", "O 12.318 11.494 9.077", "O 6.335 10.433 4.144", "O 5.154 2.930 0.131", "O 1.502 5.765 10.226", "O 9.797 1.438 10.507", "O 2.417 7.414 5.778", "O 1.766 10.787 10.614", "O 9.159 12.945 8.219", "O 2.750 8.452 8.783", "O 10.959 10.866 1.805", "O 2.432 5.126 7.714", "O 12.893 8.629 8.809", "O 5.465 10.312 1.169", "O 0.872 5.537 12.971", "O 7.825 7.593 2.108", "O 4.013 6.338 11.013", "O 12.612 11.374 12.568", "O 8.311 9.926 0.040", "O 1.157 12.911 7.798", "O 8.022 4.728 1.182", "O 0.876 8.108 11.919", "O 6.500 5.381 11.524", "O 9.546 4.545 11.594", "O 10.467 3.688 8.773", "O 4.387 9.259 11.125", "O 5.797 4.618 6.997", "O 0.562 11.760 3.725", "O 7.417 5.319 4.265", "O 9.434 2.203 6.741", "O 10.187 6.308 3.590", "O 0.098 1.262 0.834", "O 6.795 2.457 5.535", "O 11.557 6.514 11.719", "O 5.483 5.425 2.444", "O 12.359 3.630 11.546", "O 10.627 0.386 0.461", "O 2.153 3.284 1.868", "O 10.766 8.321 0.833", "O 10.187 3.084 1.404", "O 2.825 0.660 0.051", "O 3.986 5.309 4.887", "O 0.845 2.902 8.756", "O 6.759 9.455 7.531", "O 0.855 1.699 4.663", "O 5.830 7.912 13.071", "O 12.790 7.500 6.235", "O 5.577 7.468 5.723", "O 3.030 10.813 0.210", "O 3.742 5.367 0.385", "O 8.789 8.285 4.753", "O 11.104 11.039 6.860", "O 11.352 0.651 3.295", "O 1.261 9.101 3.810", "O 7.436 8.676 10.539", "O 1.134 4.929 4.844", "O 4.637 2.688 3.569", "O 11.633 5.344 1.062", "O 4.585 3.751 9.476", "O 12.300 3.255 6.262", "O 8.637 6.995 12.546", "O 7.980 2.042 12.906", "O 4.053 7.934 3.148", "O 11.309 9.068 3.985", "O 0.479 9.177 1.203", "O 3.778 11.141 3.322", "O 7.837 3.972 9.174", "O 6.095 13.021 4.445", "O 12.245 5.925 8.743", "O 8.498 10.893 5.740", "O 3.272 12.742 5.444", "O 4.199 1.040 7.810", "O 10.437 5.523 6.572", "O 2.776 3.245 11.499", "O 3.230 8.133 0.608", "O 8.381 11.964 2.653", "O 3.894 11.294 8.756", "O 12.494 0.580 10.981", "O 7.399 12.480 12.376", "O 4.942 0.965 11.092", "O 0.770 6.698 2.457", "O 10.317 8.300 7.459", "O 12.471 3.583 3.015", "O 5.968 12.161 6.920", "O 10.796 9.049 11.059", "O 6.806 11.753 9.629", "O 9.782 3.611 4.666", "O 2.750 2.837 6.259", "O 2.639 0.610 2.691", "O 6.654 1.728 8.426", "O 9.415 6.704 9.718", "O 12.314 0.049 5.966"], "greatest_shear_stress_from_being_held_cubic_GPa": 1.0}, "network_in_r²SCAN": {"percent_of_atoms_by_their_number_of_bonds": {"In": {"5": 53, "6": 44, "7": 3}, "Ga": {"4": 75, "5": 21, "6": 4}, "Zn": {"4": 58, "5": 42}, "O": {"3": 55, "4": 43, "5": 2}}, "bonds'_quartiles_Å": {"In–O": [2.103, 2.149, 2.219], "Ga–O": [1.837, 1.869, 1.894], "Zn–O": [1.949, 1.98, 2.089]}, "percent_of_linked_polyhedra_that_share": {"a corner": 79, "an edge": 20, "a face": 1}, "radius_of_a_cell's_widest_void_to_the_nuclei_Å": 2.5, "Bragg_strength": 0.15, "percent_of_crystal-like_atoms": 0, "mean_Bader_charges_e": {"In": 1.95, "Ga": 1.95, "Zn": 1.32, "O": -1.3}}, "edge_states_in_HSE06": {"highest_filled": {"atoms_that_it_is_spread_over": 5, "percent_on": {"In": 2, "Ga": 1, "Zn": 8, "O": 89}}, "lowest_empty": {"atoms_that_it_is_spread_over": 156, "percent_on": {"In": 31, "Ga": 11, "Zn": 6, "O": 52}}}, "warnings_on_these_values": ["permittivities: soft_polar_mode"], "values": {"gap, in eV": {"r²SCAN": 1.32, "TASK": 2.29, "HSE06": 2.42, "HISS": 3.38, "DD-PBE0": 3.28, "DD-RSH-CAM": 4.07, "G₀W₀ on r²SCAN": 2.74}, "valence edge against a reference at the O atoms, in eV": {"r²SCAN": -10.23, "TASK": -10.74, "HSE06": -11.04, "HISS": -12.1, "DD-PBE0": -11.58, "DD-RSH-CAM": -12.4}, "conduction edge against a reference at the O atoms, in eV": {"r²SCAN": -8.91, "TASK": -8.45, "HSE06": -8.63, "HISS": -8.72, "DD-PBE0": -8.3, "DD-RSH-CAM": -8.33}, "electron's effective mass, in m₀": {"r²SCAN": 0.222, "TASK": 0.276, "HSE06": 0.246}, "optical permittivity ε∞": {"r²SCAN": 4.1, "DD-PBE0": 3.71}, "ions' part of the static permittivity": {"r²SCAN": 11.1}, "density, in g/cm³": {"r²SCAN": 6.09}, "mean In–O bond, in Å": {"r²SCAN": 2.178}, "mean Ga–O bond, in Å": {"r²SCAN": 1.888}, "mean Zn–O bond, in Å": {"r²SCAN": 2.026}, "mean number of bonds of In": {"r²SCAN": 5.5}, "mean number of bonds of Ga": {"r²SCAN": 4.29}, "mean number of bonds of Zn": {"r²SCAN": 4.42}, "mean number of bonds of O": {"r²SCAN": 3.47}}, "ageing_in_r²SCAN": {"trials": 392, "of_which_lowered_the_cell": 1, "lower_forms_taken": 1, "each_cell's_fall_in_energy_eV": [0.06], "like_trials_afterwards_at_random_sites": 24, "falls_of_over_0.04_eV_in_those": []}, "note_on_the_runs": "A run of the ageing, or of its test, holds dozens to hundreds of relaxations, of which only the longest gives the steps and atoms below. A figure in a warning there is one run's.", "run_times": ["anneals by molecular dynamics, and relaxations with a learned potential, and not DFT, 7 runs (174 atoms): 110 to 1,109 s each on one shared H100.", "r²SCAN relaxation of the atoms and the volume, in our DFT code (174 atoms): 38 s on 16 vCPUs (AMD EPYC).", "r²SCAN relaxations that age the cell, in our DFT code, 2 runs (175 atoms): 640 to 1,215 s each on one H200.", "r²SCAN relaxation of the atoms and the volume, in our DFT code (174 atoms): 12 s on one H200.", "permittivities by perturbation theory, in r²SCAN and then DD-PBE0, in our DFT code (174 atoms): 193 s on one H200.", "single points in r²SCAN, TASK, HSE06, HISS, DD-PBE0, DD-RSH-CAM, with the search for lower states, in our DFT code (174 atoms): 200 s on one H200.", "G₀W₀ on r²SCAN, in our DFT code (174 atoms): 60 s on one H200.", "effective masses by perturbation theory, in r²SCAN, TASK and HSE06, in our DFT code (174 atoms): 25 s on one H200.", "r²SCAN relaxations that test the cell's ageing, in our DFT code (173 atoms): 97 s on one H200."]}